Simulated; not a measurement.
{"formula": "CsIn3", "space_group": "I-4m2", "property": "lattice thermal conductivity", "of": {"temperature_K": 600}, "method": {"name": "the phonons' Boltzmann equation with three-phonon, four-phonon and isotope scattering, and wave-like tunnelling between branches, on forces from r²SCAN", "program": "The DFT code, phono3py 4.13 and FourPhonon 1.3, with our own scripts for the force constants", "known_error": "In our tests near 300 K, some in PBEsol, crystals that were too anharmonic for this method or had imaginary modes came out at 0.3 to 4 times the measured value."}, "notes": ["An element's sites are numbered in the order in which the structure lists them.", "Wavevectors q are in the reciprocal axes of the conventional cell."], "caution": "Some of these results are doubtful; see the notes after them.", "values": {"conductivity_W_per_m_K": null}, "structure": {"cell": {"a": 7.128, "c": 16.921}, "sites": [["Cs", "2a", 0, 0, 0], ["Cs", "4f", 0, 0.5, 0.1271], ["In", "2b", 0, 0, 0.5], ["In", "8i", 0.2068, 0, 0.221], ["In", "8i", 0.3035, 0, 0.3911]], "relaxed_in": "r²SCAN", "starting_structure": "a measured one from the Crystallography Open Database"}, "ground_state": {"method": "r²SCAN", "program": "dft", "energy_above_hull_meV_per_atom": 0, "magnetic_order": "none"}, "notes_on_the_results": {"notes": ["The conductivity isn't settled, since in displacements as large as thermal motion's at 600 K the cubic forces are 33.1% of the harmonic ones, and we trust force constants of the lattice at rest only up to 30%. The fitted force constants give no imaginary phonon.", "Its phonons' widths are on average 10.1% of their frequencies, where we trust this perturbation theory only up to 8%. The solution itself came to 0.33 W/(m K), as a mean over directions. That and the figures below may be far off, and count as no values. In our tests, crystals that were too anharmonic mostly came out at 0.4 to 0.9 times their measured conductivities, but CuI at 4 times. The force constants were fitted to the forces in 118 randomly displaced supercells, with Born charges found by perturbation theory with r²SCAN.", "By direction, the solution came to 0.32 W/(m K) in the plane of a and b, and 0.34 along c.", "The heat capacity is 1.15 MJ/(m³ K). In displacements as large as classical thermal motion's, the cubic forces are 33% of the harmonic ones. The strongest bonds set that figure, which says little of a loosely held atom. Over all the modes, most of which carry little heat, the phonons' widths are on average 10.1% of their frequencies. Four-phonon collisions make 18% of the scattering of those that carry the heat.", "Half of the heat is carried by phonons below 19 cm⁻¹, and nine tenths below 59, in a spectrum that reaches 193 and whose widest gap runs from 163 to 177. Half is carried by free paths of over 9.8 nm, in modes that hold 0.47% of the heat capacity. Half is carried by phonons that are faster than 1.4 km/s, and half by those that live longer than 6.5 ps. These medians follow whichever modes still carry the heat, so more scattering can raise them.", "By frequency, in steps of 10 cm⁻¹ from zero, the shares of the heat are 12, 38, 25, 8, 5, 2, 2, 1, 1 and 1%, with 4% above 100. By branch, counted from the lowest at each wavevector, the first 6 carry 26, 27, 27, 1, 1 and 1%, and the other 30 together 17%.", "These are the 8 modes with the largest shares of the heat on this mesh of 810 wavevectors, each with its number of equivalent wavevectors, its frequency, speed and lifetime, and their joint share: branch 3 at q = (1/9, 0, 1/5), ×8, 19 cm⁻¹, 2.8 km/s, 8.9 ps, 5.3%; branch 3 at q = (1/9, 0, 0), ×4, 16 cm⁻¹, 2.9 km/s, 12 ps, 5.0%; branch 3 at q = (0, 0, 1/5), ×2, 12 cm⁻¹, 3.1 km/s, 26 ps, 4.0%; branch 2 at q = (1/9, 0, 0), ×4, 9 cm⁻¹, 1.7 km/s, 26 ps, 3.7%; branch 2 at q = (1/9, 0, 1/5), ×8, 12 cm⁻¹, 1.7 km/s, 15 ps, 3.3%; branch 3 at q = (1/9, 1/9, 1/5), ×8, 23 cm⁻¹, 2.6 km/s, 7.0 ps, 3.2%; branch 1 at q = (1/9, 0, 1/5), ×8, 9 cm⁻¹, 1.4 km/s, 17 ps, 2.7%; branch 1 at q = (1/9, 0, 0), ×4, 6 cm⁻¹, 1.2 km/s, 30 ps, 2.1%. The modes nearest Γ also stand for the longer waves that the mesh misses, so their shares, and those of the lowest frequencies, depend on the mesh. The four-phonon rates are sampled at random, so the lifetime and share of a mode that is scattered mostly that way can be far off.", "It would be 17% higher without four-phonon scattering, the same with one isotope of each element, and the same by relaxation times. Tunnelling between modes gives 39% of it, or 0.13 W/(m K), which is left out of the shares of the heat above. Our own correction for the longest sound waves, which phono3py's mesh samples poorly, gives 9% of the conductivity. In grains of 100 nm, whose walls scatter every phonon, it is 0.30 W/(m K), or 91% as much. That includes 0.13 W/(m K) of tunnelling, which was calculated again with the walls' scattering added to the modes' widths. Of the heat in those grains, tunnelling aside, half is carried below 22 cm⁻¹ and nine tenths below 67, and the lowest three branches carry 76%. With tunnelling, the conductivity within such a grain is 0.29 W/(m K) along a, 0.29 along b and 0.30 along c. Tunnelling isn't calculated again for the mean values without four-phonon scattering and with one isotope of each element, but is held at 0.13 W/(m K).", "By the fitted force constants, the lowest optical mode at Γ is 33 cm⁻¹, moving the atoms mostly perpendicular to c, with 68% of its kinetic energy on Cs (38% on Cs2 and 30% on Cs1) and 32% on In (16% on In3 and 13% on In2); and the lowest mode of the waves that double the cell, at the zone-boundary point q = (0, 0, 1), is 25 cm⁻¹, moving the atoms mostly perpendicular to c, with 78% of its kinetic energy on In (44% on In2 and 25% on In3) and 22% on Cs (19% on Cs2). Under 40 cm⁻¹ the fit can be off by tens of cm⁻¹, and can hide a weak instability. A mode can be low because its atoms are heavy, so these shares needn't show which atom is held most loosely.", "At 600 K its phonons are strongly damped. Heat then also shifts their frequencies, which is left out, and can change the value by a third or more.", "A separate calculation of its harmonic spectrum, by frozen waves, found no imaginary mode at its own wavevectors.", "The remaining notes are on the crystal's structure and ground state.", "In r²SCAN, a gap as narrow as this crystal's is often half the real one, or less."]}, "run_times": {"this_property": ["Drawing of randomly displaced supercells: 1 s on 4 vCPUs (AMD EPYC).", "r²SCAN single point, 122 runs: from 12 s (36 atoms, 18 k-points) to 72 s (60 atoms, 20 k-points) on 16 vCPUs (AMD EPYC), summing to 68 min.", "r²SCAN DFPT permittivity and Born charges with their ground state (12 atoms, 147 k-points, 1,176-point k-mesh for the density and further k-points of its own for the field's response): 8.1 min on 16 vCPUs (AMD EPYC).", "phono3py and FourPhonon, phonon Boltzmann transport with three-phonon scattering and randomly sampled four-phonon processes, after a fit of force constants to given forces (12 atoms, 810 three-phonon q-points): 6.9 min on 16 vCPUs (AMD EPYC).", "Together these used 22 vCPU-hours."]}}